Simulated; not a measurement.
{"formula": "CaTiOsO6", "space_group": "C2", "property": "magnetic ordering temperature, exchange couplings and magnons", "method": {"name": "r²SCAN fit to collinear orders' energies, with a classical Monte Carlo", "program": "The DFT code and UppASD 6.0.2", "known_error": "On insulators in our tests, it came within a quarter of the measured ordering temperature for 8 of 17, and was mostly too high."}, "notes": ["These values belong to the calculated collinear order, which may well not be the real one, and another order would have others.", "The couplings are from the energies of collinear orders, with the relaxed crystal held. 24 runs were made, in cells of up to 72 atoms. The k-meshes have 24 to 48 points.", "The Curie–Weiss temperature is much rougher than an ordering temperature, and can have the wrong sign where couplings compete.", "A coupling's neighbours are the number of such pairs that an atom of its first site has, on average.", "With the same couplings, quantum spins S would have mean-field and Curie–Weiss temperatures (S + 1)/S times as large as these classical ones.", "The values leave out spin–orbit coupling.", "The remaining notes are on the crystal's structure and ground state.", "The magnetic orders were compared without spin–orbit coupling, which is strong on Os, and can change which is lowest.", "r²SCAN can choose the wrong magnetic order, or give one to a crystal that really has none."], "caution": "Some of these results are doubtful; see the notes after them.", "values": {"neel_temperature_K": null, "mean_field_temperature_K": null, "curie_weiss_temperature_K": 44, "model_keeps_the_order": null, "magnon_bandwidth_meV": null, "mean_spins_with_what_they_induce_μB": {"Os": 2.0}, "chief_couplings": [{"pair": "Os–Os", "distance_Å": 4.86, "neighbours": 1, "spins": "parallel", "J_meV": 0.61}, {"pair": "Os–Os", "distance_Å": 5.05, "neighbours": 2, "spins": "parallel", "J_meV": 6.53}, {"pair": "Os–Os", "distance_Å": 5.13, "neighbours": 1, "spins": "opposed", "J_meV": -1.94}, {"pair": "Os–Os", "distance_Å": 5.17, "neighbours": 2, "spins": "opposed", "J_meV": -6.03}, {"pair": "Os–Os", "distance_Å": 5.17, "neighbours": 2, "spins": "opposed", "J_meV": 4.57}, {"pair": "Os–Os", "distance_Å": 7.16, "neighbours": 2, "spins": "parallel", "J_meV": 0.95}, {"pair": "Os–Os", "distance_Å": 8.79, "neighbours": 2, "spins": "parallel", "J_meV": 0.37}]}, "structure": {"cell": {"a": 11.178, "b": 8.794, "c": 5.172, "beta": 116.77}, "sites": [["Ca", "2a", 0, 0, 0], ["Ca", "2b", 0, 0.4749, 0.5], ["Ti", "4c", 0.2384, 0.815, 0.7552], ["Os", "4c", 0.2431, 0.6545, 0.2538], ["O", "4c", 0.1366, 0.6651, 0.8242], ["O", "4c", 0.1403, 0.8022, 0.3181], ["O", "4c", 0.1455, 0.4859, 0.275], ["O", "4c", 0.1461, 0.9892, 0.7821], ["O", "4c", 0.1466, 0.2912, 0.8278], ["O", "4c", 0.1499, 0.1706, 0.3363]], "relaxed_in": "r²SCAN", "starting_structure": "a calculated one, made by putting other elements into a structure from the Materials Project or the Crystallography Open Database and relaxing it with the learned potential PET-OMat"}, "ground_state": {"method": "r²SCAN", "program": "dft", "energy_above_hull_meV_per_atom": 42, "magnetic_order": "antiferromagnetic"}, "notes_on_the_results": {"notes": ["They are fitted to E = −Σ J e·e over pairs of unit vectors, so a positive J favours parallel spins. There are 16 couplings, out to 9.0 Å, which take in those of longer bonds. Of the couplings, 9 are too small to tell from none, and taken as none. The fit misses the energies by 0.24 meV per spin, where those energies span 29 meV per spin. With only 7 of the couplings it misses by 0.63, so the others may be standing in for something else, and the results are rough.", "All of one atom's couplings add up to: Os +21.2 meV. In such a sum each counts as positive where it favours this order. In the model, parallel spins lie 4.9 meV per spin above this order, with the structure held.", "Cooled in UppASD, the model ends in a spiral or canted state, 0.23 meV per spin below this order. That gain is 2.1% of the cooled state's energy. In that state the Os–Os pairs at 5.05 Å that are parallel in this order have a mean cosine of +0.87, and the Os–Os pairs at 5.17 Å that are opposed in this order have a mean cosine of −0.62. The gain is under twice what the fit misses its own energies by, so it doesn't show which state is really lower.", "In a classical Monte Carlo (UppASD) the cooled state orders at 43 K, against 83 K in mean field. Since that state isn't the collinear order that was calculated, neither of its temperatures is given as a value.", "The remaining notes are on the crystal's structure and ground state.", "The crystal's relaxation began in space group P312 with 9 atoms in the primitive cell, and didn't keep that symmetry.", "Against the structure on which the magnetic orders were first compared, the lowest one's relaxation strains the crystal by up to 1.4% and shifts atoms by up to 0.15 Å.", "The ground state's band edges weren't searched for again with spin–orbit coupling, so its gap with that may be too wide.", "Without a U, the gap in r²SCAN of a compound with moments on an open d shell can be several times too narrow."]}, "run_times": {"this_property": ["r²SCAN single point, 24 runs (spin-polarised): from 25 s to 2.6 min (both of those: 72 atoms, 24 k-points) on 16 vCPUs, summing to 35 min.", "UppASD, classical Heisenberg Monte Carlo temperature scan with the model's ground state (4 spins and 24 couplings per cell, supercells of some thousands of spins): 37 s on 16 vCPUs (Intel Xeon).", "Together these used 9.4 vCPU-hours."]}}